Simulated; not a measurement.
{"formula": "Ca2Mg2GeSi", "space_group": "P4mm", "property": "point defect", "of": {"defect": "B on Ge's site"}, "method": {"name": "DD-RSH-CAM supercell at one k-point, with the atoms held where r²SCAN left them after a search in PBEsol, and corrected for its size", "program": "VASP 6.6.1, with our DFT code for the band gap and the permittivities, and pydefect 0.10.1 for the correction", "known_error": "Four deep acceptors' levels were 0.4 to 1.2 eV deeper than measured."}, "notes": ["Charges from +1 to −1 were calculated, in a supercell of 48 atoms whose images lie 11.4 Å apart. There, at one mean-value k-point, away from Γ, VASP relaxed eight defect structures with PBEsol, and then, with r²SCAN, the best at each charge that the defect held. A relaxation stops, often at its first step in the second functional, once it is predicted to gain under 4 meV more in the first or 8 meV in the second, and that gain is counted. One that runs out of steps may have up to 50 meV left. The size correction (after Kumagai and Oba) uses a static permittivity of 23 to 27 by axis, from our DFT code's perturbation theory with r²SCAN. That functional gives this crystal a direct gap of only 0.32 eV, so the permittivity is a rough one, from a coarse k-mesh that avoids the points of high symmetry.", "Only the nearest neighbours are listed, so longer bonds may be left out.", "A shallow level's depth isn't the hybrid's own, since the model takes its mass and permittivity from the study in r²SCAN."], "caution": "Some of these results are doubtful; see the notes after them.", "structure": {"cell": {"a": 4.391, "c": 7.295}, "sites": [["Ca", "1a", 0, 0, 0], ["Ca", "1b", 0.5, 0.5, 0.3086], ["Mg", "2c", 0.5, 0, 0.6554], ["Ge", "1a", 0, 0, 0.4214], ["Si", "1b", 0.5, 0.5, 0.8853]], "relaxed_in": "r²SCAN", "starting_structure": "a calculated one from the Open Quantum Materials Database"}, "values": {"host_band_gap_eV": 0.39, "stable_charges": [0, -1], "transition_levels": [{"charges": "0/-1", "above_valence_band_eV": 0.01, "below_conduction_band_eV": 0.38, "kind": "shallow acceptor"}]}, "ground_state": {"method": "r²SCAN", "program": "our DFT code", "energy_above_hull_meV_per_atom": 24, "magnetic_order": "none"}, "notes_on_the_results": {"notes": ["Those differ slightly, which adds to the error of any difference between the runs, and can by itself fail a check.", "VASP then ran DD-RSH-CAM on two of the defect's structures and on the perfect cell, with the atoms held. Those are the states that were stable in r²SCAN or might become so, and the hybrid hasn't tested any other charge. The valence-band top is the perfect cell's highest level, moved by r²SCAN's step from its k-point to the true top, and the gap of 0.4 eV is DD-RSH-CAM's by our DFT code. DD-RSH-CAM's share of exact exchange falls from 100% at short range to 6% at long range, which is the inverse of the crystal's electronic permittivity, and is half way between at 0.4 Å.", "As the Fermi level rises through the gap, the defect's charge goes from 0 to −1. (0/−1) is shallow: no deeper state of its hole was found, and a hydrogen-like model with a calculated band mass of 0.53 free-electron masses binds it by roughly 0.011 eV. No positive state was found to be stable in the gap.", "Counting from the valence-band top, the study from r²SCAN's energies, in HSE06's gap of 0.5 eV, has (0/−1) shallow, about 0.011 eV from the valence-band top by a hydrogen-like model.", "At a charge of −1, it has 4 Mg at 2.53 Å and 5 Ca at 3.08 to 3.18 Å, where Ge had 4 Mg at 2.78 Å and 5 Ca at 3.07 to 3.21 Å.", "The remaining notes are on the crystal's structure and ground state.", "In r²SCAN, a gap as narrow as this crystal's is often half the real one, or less."]}, "run_times": {"this_property": ["Our DFT code, r²SCAN DFPT permittivity and Born charges with their ground state (6 atoms, 294 k-points, further k-points of its own for the field's response): 96 s on 16 vCPUs (Intel Xeon).", "Our DFT code, RPA@r²SCAN dielectric matrix at one q-point with its ground state (6 atoms, 4 k-points, 1,262 empty bands, 150 eV screening cutoff): 27 s on 16 vCPUs (Intel Xeon).", "Our DFT code, DD-RSH-CAM single point (6 atoms, 108 k-points): 36 s on 16 vCPUs (Intel Xeon).", "Our DFT code, DD-RSH-CAM's screened stand-in single point with band energies, 6 runs (6 atoms, 108 k-points): from 57 s (bands at 3 k-points) to 2.0 min (bands at 4 k-points) on 16 vCPUs (Intel Xeon), summing to 7.7 min.", "Our DFT code, r²SCAN single point (6 atoms, 64 k-points): 7 s on 4 vCPUs (Intel Xeon).", "Our DFT code, HSE06 single point with band energies, 6 runs (6 atoms, 108 k-points): from 31 s (bands at 4 k-points) to 97 s (bands at 6 k-points) on 16 vCPUs, summing to 6.1 min.", "Our DFT code, r²SCAN single point with band energies (6 atoms, 128 k-points, bands at 4 k-points): 9 s on 4 vCPUs (Intel Xeon).", "Our DFT code, r²SCAN DFPT permittivity and Born charges with their ground state (6 atoms, 75 k-points): 3.2 min on 4 vCPUs (Intel Xeon).", "Our DFT code, r²SCAN DFPT Γ-point phonons with their ground state (6 atoms, 75 k-points): 10 min on 4 vCPUs (Intel Xeon).", "pydefect, finite-size charge corrections, 8 runs: 2 s each on 4 vCPUs (AMD EPYC), summing to 16 s.", "Its runs, timed or not, include those on the perfect crystal, and the semilocal search for the defect's structures."]}}